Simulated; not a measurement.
{"formula": "YSeF", "space_group": "P2_1/m", "property": "point defect", "of": {"defect": "Zr on Y's site", "site": ["Y", "2e", 0.5443, 0.25, 0.3726]}, "method": {"name": "HSE06 supercell at one k-point, with the atoms held where r²SCAN left them after a search in PBEsol, and corrected for its size", "program": "VASP 6.6.1, with our DFT code for the band gap and the permittivities, and pydefect 0.10.1 for the correction"}, "notes": ["VASP then ran HSE06 on four of the defect's structures and on the perfect cell, with the atoms held. Those are the states that were stable in r²SCAN or might become so, with any other spin that lay lowest in PBEsol but that neither of the two could hold, and the hybrid hasn't tested any other charge. The valence-band top is the perfect cell's highest level, moved by r²SCAN's step from its k-point to the true top, and the gap of 3.1 eV is HSE06's by our DFT code.", "Where Zr has a partly filled d or f shell, its levels are less sure, since its structures and spins come from semilocal functionals, and a hybrid too can misplace such a shell.", "Each charge's spin was chosen at a k-point that splits degenerate levels, and in PBEsol unless another came close there, so a higher one may be the true one. Only the nearest neighbours are listed, so longer bonds may be left out.", "The remaining notes are on the crystal's structure and ground state.", "The gap in r²SCAN is typically 20 to 30% too narrow, by our tests."], "caution": "Some of these results are doubtful; see the notes after them.", "values": {"host_band_gap_eV": 3.05, "stable_charges": [1, 0, -1], "transition_levels": [{"charges": "+1/0", "above_valence_band_eV": 2.11, "below_conduction_band_eV": 0.95}, {"charges": "0/-1", "above_valence_band_eV": 2.84, "below_conduction_band_eV": 0.21}]}, "structure": {"cell": {"a": 9.982, "b": 4.086, "c": 13.033, "beta": 104.73}, "sites": [["Y", "2e", 0.0389, 0.25, 0.3799], ["Y", "2e", 0.377, 0.25, 0.8864], ["Y", "2e", 0.5443, 0.25, 0.3726], ["Y", "2e", 0.8831, 0.25, 0.8609], ["Se", "2e", 0.1602, 0.25, 0.9885], ["Se", "2e", 0.3289, 0.25, 0.4819], ["Se", "2e", 0.5868, 0.25, 0.7708], ["Se", "2e", 0.7579, 0.25, 0.2642], ["F", "2e", 0.0859, 0.25, 0.2062], ["F", "2e", 0.5503, 0.25, 0.0444], ["F", "2e", 0.9128, 0.25, 0.6935], ["F", "2e", 1.0189, 0.25, 0.5501]], "relaxed_in": "r²SCAN", "starting_structure": "a calculated one from the Materials Project"}, "ground_state": {"method": "r²SCAN", "program": "our DFT code", "energy_above_hull_meV_per_atom": 12, "magnetic_order": "none"}, "notes_on_the_results": {"notes": ["Charges from +1 to −3 were calculated, in a supercell of 72 atoms whose images lie 10.0 Å apart. There, at one mean-value k-point, away from Γ, VASP relaxed 22 defect structures with PBEsol, and then, with r²SCAN, the best at each charge that the defect held. A relaxation stops, often at its first step in the second functional, once it is predicted to gain under 4 meV more in the first or 8 meV in the second, and that gain is counted. One that runs out of steps may have up to 50 meV left. The size correction (after Kumagai and Oba) uses a static permittivity of 12.8 to 13.7 by axis. Of three sites it is on the one that is lowest at a charge of +1, by 0.48 and 1.13 eV in PBEsol. Its other charges were started only there, and on another site its levels may differ. Of the four sites that Y has, only three were calculated.", "As the Fermi level rises through the gap, the defect's charge goes from +1 to 0, then −1. (+1/0) lies 2.11 eV above the valence-band top and 0.95 eV below the conduction-band bottom. (0/−1) lies 2.84 eV above the valence-band top and 0.21 eV below the conduction-band bottom.", "Counting from the valence-band top, the study from r²SCAN's energies, in the same gap, has (+1/0) at 2.10 eV; (0/−1) at 2.71 eV.", "At a charge of +1, it has 6 Se at 2.70 to 2.73 Å, where Y had 6 Se at 2.85 Å. At a charge of 0, with one unpaired electron and 84% of the atoms' spin on one Zr, it has 6 Se at 2.75 to 2.78 Å, where Y had 6 Se at 2.85 Å. At a charge of −1, with two unpaired electrons and 73% of the atoms' spin on one Zr, it has 6 Se at 2.78 to 2.85 Å, where Y had 6 Se at 2.85 Å.", "HSE06 often makes so wide a gap too narrow, by a few tenths of an eV or, in the widest, by over 2 eV, so levels may lie further from one edge or both than is given, and one just inside the true gap may be missed."], "on_the_method": {"known_error": "Twenty donors' levels were 0.13 eV from measured ones on average, but the eight deeper than 0.1 eV were 0.3 off and the worst 1.2."}}, "run_times": {"this_property": ["Our DFT code, r²SCAN single point (24 atoms, 18 k-points): 19 s on 4 vCPUs (AMD EPYC).", "Our DFT code, HSE06 single point with band energies (24 atoms, 18 k-points, bands at 2 k-points): 4.5 min on 16 vCPUs (AMD EPYC).", "Our DFT code, r²SCAN single point with band energies (24 atoms, 36 k-points, bands at 4 k-points): 11 s on 16 vCPUs (AMD EPYC).", "Our DFT code, r²SCAN DFPT Γ-point phonons, permittivity and Born charges with their ground state (24 atoms, 36 k-points, further k-points of its own for the field's response): 3.0 min on 16 vCPUs (AMD EPYC).", "pydefect, finite-size charge corrections, 28 runs: 2 to 3 s each on 4 vCPUs, summing to 61 s.", "Its runs, timed or not, include those on the perfect crystal, and the semilocal search for the defect's structures."]}}